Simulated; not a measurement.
{"formula": "AgMnSnS4", "space_group": "Imma", "property": "effective masses", "method": {"name": "r²SCAN without spin–orbit coupling or phonons, as the bare bands' conductivity masses, averaged over each edge's carriers at 300 K", "program": "The DFT code and BoltzTraP2 26.3.1", "known_error": "We have no test on magnets, whose masses depend strongly on the functional."}, "notes": ["A carrier's mass is the harmonic mean over directions.", "The distance to the next band is the least at one k-point, among the states within 0.1 eV of the edge.", "The moments are held in their order, which a real crystal may have lost at 300 K. Another order, even of nearly the same energy, can halve or double a heavy mass.", "Coordinates of k are in the reciprocal axes of the conventional cell.", "The remaining notes are on the crystal's structure and ground state.", "r²SCAN can choose the wrong magnetic order, or give one to a crystal that really has none."], "caution": "Some of these results are doubtful; see the notes after them.", "values": {"electron_mass_mₑ": 0.49, "electron_masses_by_direction_mₑ": {"along c": 0.26, "along a": 0.8, "along b": 0.97}, "electron_density_of_states_mass_mₑ": 0.84, "effective_density_of_conduction_states_at_300_K_per_cm3": 1.9e+19, "conduction_bottom_at": "near k = (0.5, 0.44, 0.5)", "distance_to_the_next_conduction_band_of_its_spin_eV": 1.05, "hole_mass_mₑ": 1.2, "hole_masses_by_direction_mₑ": {"along c": 0.66, "along a": 1.8, "along b": 2.5}, "hole_density_of_states_mass_mₑ": 2.7, "effective_density_of_valence_states_at_300_K_per_cm3": 1.1e+20, "valence_top_at": "zone-boundary point k = (0.5, 0, 0.5)", "distance_to_the_next_valence_band_of_its_spin_eV": 0.27}, "structure": {"cell": {"a": 7.153, "b": 7.399, "c": 11.099}, "sites": [["Ag", "4e", 0, 0.25, 0.6473], ["Mn", "4c", 0.25, 0.25, 0.25], ["Sn", "4a", 0, 0, 0], ["S", "8h", 0, 0.0335, 0.2354], ["S", "8i", 0.244, 0.25, 0.0084]], "relaxed_in": "r²SCAN", "starting_structure": "a calculated one from the Alexandria database"}, "ground_state": {"method": "r²SCAN", "program": "dft", "energy_above_hull_meV_per_atom": 0, "magnetic_order": "antiferromagnetic"}, "notes_on_the_results": {"notes": ["The gap of these bands, 0.19 eV, is well under HSE06's, 0.72, but HSE06 can overstate the gaps of such compounds, so either may be the nearer.", "The real crystal may be a metal, without these band edges.", "The remaining notes are on the crystal's structure and ground state.", "Calculated moments can open a gap as narrow as this crystal's in one that is really a metal, as r²SCAN's do in TaSe₂, though a real gap may also be wider."]}, "run_times": {"this_property": ["r²SCAN single point with band energies, 7 runs (14 atoms, 128 k-points, spin-polarised): from 15 s (bands at 1 k-point) to 52 s (bands at 276 k-points) on 16 vCPUs (AMD EPYC), summing to 4.2 min.", "BoltzTraP2, band interpolation and Boltzmann transport (14 atoms, 12 bands, 728 irreducible k-points): 42 s on 4 vCPUs (AMD EPYC).", "Together these used 69 vCPU-minutes."]}}